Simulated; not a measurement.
{"formula": "CaMn3O5", "space_group": "P2_1/m", "property": "altermagnetism and spin splitting", "method": {"name": "r²SCAN+U (U = 1.7 eV on Mn)", "program": "dft", "known_error": "Its classing of a given order agreed with a second analysis for all 137 antiferromagnets in our tests, so it is as sure as the calculated order and structure."}, "notes": ["The remaining notes are on the crystal's structure and ground state.", "In our tests on oxides, the gap in r²SCAN with a U missed measured ones by 0.5 eV on average, and was about as often too wide as too narrow.", "r²SCAN+U can choose the wrong magnetic order, or give one to a crystal that really has none.", "With a U, an order of the d orbitals can distort a crystal far more than it really does."], "caution": "The crystal's structure or ground state is in some doubt; see the notes after the results.", "values": {"is_altermagnet": false, "largest_spin_moment_within_a_sphere_μB": 3.7, "best_other_order_less_best_altermagnet_meV_per_magnetic_atom": -18}, "structure": {"cell": {"a": 3.13, "b": 12.531, "c": 5.258, "beta": 106.34}, "sites": [["Ca", "2e", 0.4585, 0.25, 0.9389], ["Mn", "2a", 0, 0, 0], ["Mn", "4f", 0.2892, 0.6085, 0.5482], ["O", "2e", 0.8017, 0.25, 0.6025], ["O", "4f", 0.0547, 0.1342, 0.1735], ["O", "4f", 0.4336, 0.0464, 0.7313]], "relaxed_in": "r²SCAN+U (U = 1.7 eV on Mn)", "starting_structure": "a calculated one from the Open Quantum Materials Database"}, "ground_state": {"method": "r²SCAN+U", "program": "dft", "energy_above_hull_meV_per_atom": 33, "magnetic_order": "antiferromagnetic"}, "notes_on_the_results": {"notes": ["In the calculated order, spins are opposed in 2/3 of the Mn1–Mn2 pairs at 3.08 Å and in 2/3 of the Mn2–Mn2 pairs at 3.13 Å. An element's sites are numbered as they come in the structure. The real crystal's pattern can be another.", "It isn't an altermagnet, since a translation takes one spin's atoms to the other's, which makes the two spins' bands the same at every k-point. Of the orders that were searched, the best altermagnet lies 18 meV per Mn higher. That compares the best order of each sort on the structure and k-points of the search's rougher runs, and so leaves out what each gains by relaxing.", "The remaining notes are on the crystal's structure and ground state.", "The crystal's relaxation began in space group Cmcm with 18 atoms in the primitive cell, and didn't keep that symmetry.", "Against the structure on which the magnetic orders were first compared, the lowest one's relaxation strains the crystal by up to 1.2% and shifts atoms by up to 0.22 Å."]}}